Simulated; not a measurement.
{"formula": "KPbPu2Br8", "space_group": "P2/m", "property": "relaxed structure and formation energy", "method": {"name": "r²SCAN+rVV10", "program": "dft", "known_error": "On compounds of Pa to Cm in our tests, with or without rVV10, it missed over 50 measured formation enthalpies by 0.07 to 0.08 eV per atom and 147 volumes by 2.2% on average."}, "notes": ["A learned potential took the relaxation's first steps, and DFT finished it. No distortion of lower symmetry was looked for, except any that an order of spins or orbitals brings, so the crystal may be unstable against one.", "The values with spin–orbit coupling rest on a further run, with no atom moved and the spins started along c. All the others leave it out. With Pa to Cm we haven't tested the coupling's effect on the formation energy against measurement, and it can differ much between functionals and between programs.", "The hull is built from a list of measured and predicted phases of these elements, in the same method. Most of those were relaxed by a learned potential and then loosely by DFT, which in a few left the potential's cell as it was.", "In our tests the cohesive energies of Th to Cm missed by up to 1 eV per atom.", "Without spin–orbit coupling, which lowers free atoms of Tl, Pb, Bi and Po, the cohesive energy is too high.", "The density takes Pu's mass number as 244.", "The states at the Fermi level are averaged over about 0.1 eV.", "A label such as Br1 counts that element's sites, in the structure's order.", "The formation energy is relative to bcc K, fcc Pb, distorted δ-Pu (not its usual form, antiferromagnetic in r²SCAN+rVV10, unlike the real metal) and solid Br₂.", "Our list of phases has no other structure of this formula, so none was compared.", "A partly filled 5f shell has several states in r²SCAN, and a calculation can end in one that is up to 0.1 eV per atom above the lowest, with another gap and another ranking of the magnetic orders. In our tests, r²SCAN's volumes for metals with moments on plutonium ran from 6% too small to 10% too large.", "The moments on plutonium are the spins alone, without the orbital moment, which opposes the spin and is usually as large or larger. The real moments on plutonium, and their order, may be quite different, and in many such metals they vanish. With five 5f electrons plutonium's real moment is about 1 μB at most, and with six it is zero, so a larger spin here doesn't mean a larger real moment.", "Plutonium has no stable isotope, so this crystal is radioactive.", "Without a U, r²SCAN+rVV10 can turn an insulating oxide or halide with moments into a metal.", "r²SCAN+rVV10 can give a metal moments that are too large, or that the real one lacks, and can choose the wrong order."], "caution": "Some of these results are doubtful; see the notes after them.", "values": {"formation_energy_eV_per_atom": -1.681, "energy_above_hull_meV_per_atom": 89, "cohesive_energy_eV_per_atom": 3.62, "band_gap_eV": 0.0, "states_at_fermi_level_per_eV_per_atom": 0.45, "unenhanced_sommerfeld_coefficient_mJ_per_K2_per_mol_of_atoms": 1.06, "density_g_per_cm3": 5.24, "volume_Å3_per_atom": 36.3, "magnetic_order": "ferromagnetic", "kind_of_order_is_decided_in_this_method": false, "net_moment_μB_per_formula_unit": 11.0, "formation_energy_with_spin_orbit_eV_per_atom": -1.618, "band_gap_with_spin_orbit_eV": 0.0, "states_at_fermi_level_with_spin_orbit_per_eV_per_atom": 0.55, "dimensions_of_bonding": 3, "is_polar": false, "nearest_neighbours_Å": {"Pu–Br": 2.91, "Pb–Br": 2.99, "K–Br": 3.16}, "neighbours": {"K": "6 Br (4 at 3.16 and 2 at 3.19 Å) [KBr₆ octahedron, angles 83 to 97°]", "Pb": "6 Br (4 at 2.99 and 2 at 3.09 Å) [PbBr₆ octahedron]", "Pu": "6 Br (2 at 2.91, 2 at 2.94 and 2 at 3.00 Å) [PuBr₆ octahedron, angles 80 to 99°]", "Br1": "2 Pu at 2.94 Å and 1 K at 3.19 Å", "Br2": "2 Pu at 3.00 Å and 1 Pb at 3.09 Å", "Br3": "1 Pu at 2.91 Å, 1 Pb at 2.99 Å and 1 K at 3.16 Å"}, "lowest_mixture_of_other_formulas": [{"formula": "PuBr3", "space_group": "C2/m", "share_of_atoms": 0.542, "formation_energy_eV_per_atom": -1.936, "structure_is_from": "the Materials Project"}, {"formula": "K2PuBr5", "space_group": "Pnma", "share_of_atoms": 0.25, "formation_energy_eV_per_atom": -2.012, "structure_is_by_analogy": true}, {"formula": "KPb2Br5", "space_group": "P2_1/c", "share_of_atoms": 0.167, "formation_energy_eV_per_atom": -1.308, "structure_is_from": "the Materials Project"}, {"formula": "Pb", "share_of_atoms": 0.042}], "energy_above_that_mixture_meV_per_atom": 89}, "structure": {"cell": {"a": 6.832, "b": 9.029, "c": 7.063, "beta": 91.07}, "sites": [["K", "1a", 0, 0, 0], ["Pb", "1b", 0, 0.5, 0], ["Pu", "2l", 0.5, 0.2496, 0.5], ["Br", "2m", 0.2602, 0, 0.6292], ["Br", "2n", 0.2531, 0.5, 0.6414], ["Br", "4o", 0.2652, 0.2628, 0.1525]], "relaxed_in": "r²SCAN+rVV10", "before_relaxation": {"source": "a calculated one from the Alexandria database", "space_group": "P2/m", "cell": {"a": 6.96, "b": 9.059, "c": 7.3, "beta": 91.2}, "sites": [["K", "1a", 0, 0, 0], ["Pb", "1b", 0, 0.5, 0], ["Pu", "2l", 0.5, 0.2505, 0.5], ["Br", "2m", 0.2726, 0, 0.6352], ["Br", "2n", 0.2654, 0.5, 0.6497], ["Br", "4o", 0.2566, 0.2646, 0.1692]]}}, "notes_on_the_results": {"notes": ["Through its 6 Br, Pb shares corners with 8 Pu. Through its 6 Br, Pu shares edges with 2 Pu, and corners with 4 Pb. That count leaves out K.", "The magnetic order is undecided, since the lowest states are too close to rank with confidence.", "Any gap is under 0.05 eV. Its Fermi level lies about 0.1 eV above a gap of about 0.4 eV, with 1 electron between them for every 12 atoms. DFT can miss strong correlation in the 5f bands of plutonium, so the real states at the Fermi level may be quite different."]}, "run_times": {"relaxation_and_ground_state": ["The learned potential PET-OMat, first guess at the structure, which DFT may not use (12 atoms): 10 s on 4 vCPUs (Intel Xeon).", "r²SCAN+rVV10 single point (12 atoms, 24 k-points, spin-polarised): 3.1 min on 4 vCPUs (Intel Xeon).", "r²SCAN+rVV10 single point, 19 runs (spin-polarised, light settings): from 22 s (12 atoms, 72 k-points) to 2.2 min (24 atoms, 32 k-points) on 16 vCPUs, summing to 21 min.", "r²SCAN+rVV10 relaxation, 5 runs (spin-polarised): from 2.4 min (12 atoms, 240 k-points, 2 steps) to 8.7 min (24 atoms, 120 k-points, 3 steps) on 16 vCPUs, summing to 30 min.", "r²SCAN+rVV10 single point with band energies, 3 runs (12 atoms, 240 k-points, spin-polarised): from 1.7 min (bands at 38 k-points) to 4.9 min (bands at 168 k-points) on 16 vCPUs, summing to 8.3 min.", "r²SCAN+rVV10 single point with density of states (12 atoms, 54 k-points, 432-point k-mesh for the density of states, spin-polarised): 50 s on 16 vCPUs (AMD EPYC).", "r²SCAN+rVV10+SOC single point with density of states (12 atoms, 54 k-points, 432-point k-mesh for the density of states): 13 min on 16 vCPUs (Intel Xeon).", "Together these used 20 vCPU-hours."]}}